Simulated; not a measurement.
{"formula": "BaGeO3", "space_group": "P2_12_12_1", "property": "core-level binding energy in X-ray photoemission", "of": {"line": "Ba 3d5/2"}, "method": {"name": "HSE06 without the valence electrons' spin–orbit coupling, with a core electron taken out of one atom in a supercell of 80 atoms, and the valence electrons relaxed (ΔSCF)", "program": "dft", "known_error": "In our tests without moments, this calculation in HSE06 put 15 measured lines of elements past Ti too low by 0.4 to 2.8 eV, and in our runs it put the 3d lines of Ba and Cs about 5 eV below estimates that add r²SCAN's shift to the metal's measured line, so only differences between one element's crystals should be set against measurements."}, "notes": ["The hole leaves the supercell charged. The DFT code adds 0.59 eV for its periodic images, with the electrons' permittivity of 3.1 that it gives in r²SCAN.", "Counted from the valence band's top, an energy tells as much of that top as of the atom's charge, and a spectrum that is counted from the Fermi level would lie higher.", "The energies are the calculation's own, with no measured line to set their scale. In the supercell, the DFT code's search for a lower state of the electrons was off. Satellites, vibrations and surfaces are left out.", "The remaining notes are on the crystal's structure and ground state.", "A real form can lie above another if it is made at high pressure or temperature. DFT can also misrank two forms, as r²SCAN puts rutile above anatase, and hcp Co above bcc.", "The gap in r²SCAN is typically 20 to 30% too narrow, by our tests."], "values": {"binding_energy_from_the_valence_band_top_eV": 773.02, "counted_from": "the valence band's top"}, "structure": {"cell": {"a": 4.625, "b": 5.733, "c": 12.88}, "sites": [["Ba", "4a", 0.2239, 0.1832, 0.3606], ["Ge", "4a", 0.1745, 0.8072, 0.5761], ["O", "4a", 0.2096, 0.2864, 0.9491], ["O", "4a", 0.2371, 0.1025, 0.5884], ["O", "4a", 0.2446, 0.6154, 0.6757]], "relaxed_in": "r²SCAN", "starting_structure": "a calculated one from the Materials Project"}, "ground_state": {"method": "r²SCAN", "program": "dft", "energy_above_hull_meV_per_atom": 15, "magnetic_order": "none"}, "notes_on_the_results": {"notes": ["The same calculation in plain r²SCAN gives 776.71 eV. Part of that difference is the core's own, and alike in all of the element's crystals.", "The remaining notes are on the crystal's structure and ground state.", "The crystal lies 15 meV per atom above another structure of this formula, one from OQMD in space group C2/c."]}, "run_times": {"this_property": ["HSE06 single point (20 atoms, 16 k-points): 45 s on 16 vCPUs (AMD EPYC).", "r²SCAN DFPT permittivity and Born charges with their ground state (20 atoms, 24 k-points, 6×6×6 k-mesh for the field's response in a reduced basis): 5.8 min on 16 vCPUs (AMD EPYC).", "pydefect, image-charge correction: 3 s on 4 vCPUs (AMD EPYC).", "HSE06 ΔSCF core-level binding energy from a ground state and a spin-polarised core-hole run (80 atoms, 4 k-points): 52 min on 32 vCPUs (Intel Xeon).", "r²SCAN single point (20 atoms, 16 k-points): 6 s on 4 vCPUs (AMD EPYC).", "r²SCAN ΔSCF core-level binding energy from a ground state and a spin-polarised core-hole run (80 atoms, 4 k-points): 52 s on 16 vCPUs (AMD EPYC).", "Together these used 29 vCPU-hours."]}}